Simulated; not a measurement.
{"subject": "Diffusion of Te along the Σ7 (21-30)[0001] symmetric tilt boundary of Ru (hcp)", "series": ["Solutes and the host's own atoms diffusing along the Σ7 (21-30)[0001] symmetric tilt boundary of Ru (hcp), in which the moving element changes", "Diffusion of Te along grain boundaries of Ru (hcp), in which the boundary changes", "Diffusion of Te along the Σ7 (21-30)[0001] symmetric tilt boundary of metals, in which the host changes"], "method": "Plane-wave PAW r²SCAN, at a cutoff of 450 eV, with no spin–orbit coupling, zero-point energy, tunnelling or entropy. The periodic cell has 108 sites and one defect, 8.3 Å from its images. Its size is fixed, as are the atoms at its second boundary, 12.2 Å away. The perfect crystal's cell has 96 sites, and meshes that are about as dense. A learned potential proposed the defect's forms and the hops between them, some of several atoms at once, within about 4.5 Å of the boundary. An optimiser of ours then relaxed on r²SCAN's forces the forms that might be lowest, and the forms and saddles of the lowest routes, aiming at 0.03 eV/Å, on 6 k-points and with a Gaussian smearing of 0.25 eV. Those runs had no spin. It passed by those of the host's hops that the potential, corrected by the case's DFT results, put about 0.3 eV or more under their route's top. For some lesser hop it found only a path that stays under the route's top, and no saddle. Hops in which atoms pass from site to site in a ring round the cell were left out. Each relaxed hop was traced from end to end, in steps that move no atom by more than about 1 Å, so a short one may have no points but its ends and its top. No frequencies were calculated. Each energy is a single point on 39 k-points, with a search for lower electronic states, extrapolated from a smearing of 0.15 eV. There the program solves a few k-points and interpolates to the rest, and the search's trials take a coarser mesh. The other methods are such single points on r²SCAN's deciding structures, on 39 k-points, scaled to their own volume of Ru: PBEsol (360 eV, lengths × 0.9954) and RPBE (360 eV, lengths × 1.0116). Lengths, charges and moments are r²SCAN's. A route is a chain of hops that carries Te on without end, at least partly along the named direction, and its migration barrier is its highest point over that defect's lowest form. A guest and its vacancy or extra atom travel together, within about half the cell's width, so routes on which they part are left out. Each activation energy counts from the lowest state in its own cell, so where the boundary binds the mover it can have a higher one than the crystal and still carry more. An activation energy adds the cost of forming that defect from the lowest state of Te in the same cell, with the host's atoms taken from or given to the perfect crystal.", "known_errors": "In random cases without a gap, a second search, twice as hard and on another potential, changed the easiest direction's value by 0.03 eV on average (2% of the mean value), and by over 0.1 eV in 4 of 32, and the other direction's by 0.02 eV on average (1% of the mean value), and by over 0.1 eV in 3 of 32. In tests, mostly of metals' grain boundaries, a new search in a cell of about twice the area changed the easiest direction's value by 0.15 eV on average (8% of the mean value), and by over 0.1 eV in 7 of 12, and the other direction's by 0.13 eV on average (6% of the mean value), and by over 0.1 eV in 3 of 11. One ordered boundary or interface at 0 K isn't a real one, which is more disordered and has many routes.", "lab_check": "This sort missed its lab check, of activation energies in metals. Differences between guests in one metal were off by 0.41 eV, or 148% of their measured size. Differences between metals' self-diffusion were off by 0.50 eV, or 54% of their measured size. Most guests' measurements are of the triple product, which includes segregation, and were compared with the route's top over the guest in the perfect crystal. The median of three of our higher-energy boundaries stood for a polycrystal. Each was taken in its easiest direction, though a real polycrystal needs the harder ones too.", "clean_boundary": {"method": "r²SCAN", "crystal": "hcp", "sigma": 7, "disorientation_deg": 21.79, "energy_J_m2": 1.841, "excess_volume_A": 0.29, "work_of_separation_J_m2": 5.22, "roomiest_hole_radius_A": 2.02, "roomiest_hole_radius_in_the_bulk_A": 1.89, "repeat_in_coincidence_cells": 1, "found_by": "A search of 1,330 trials on interatomic potentials, ranked by the learned PET-MAD, varied the grains' slide, the boundary's number of atoms and its repeat, at the crystal's composition. r²SCAN relaxed the lowest candidates, and this is the lowest of those that ended soundly, or the simplest that ties with it."}, "doubts": ["Some of these results are doubtful; see the notes after them."], "in_the_perfect_crystal": [{"defect": "Te on a site", "searched": {"PET-MAD": {"starts": 5, "forms": 1}, "r²SCAN": {"forms": 1}}, "forms": [{"form": "A", "Te": {"neighbours_A": {"Ru": [2.71, 2.71, 2.71, 2.71, 2.71, 2.71, 2.77, 2.77, 2.77, 2.77, 2.77, 2.77]}, "next_atom_beyond_those_A": 3.79, "Voronoi_volume_A3": 14.5, "from_the_nearest_Ru_site_A": 0.0, "Bader_charge_e": 0.18}, "over_the_lowest_form_eV": {"r²SCAN": 0.0}}], "lowest_form_over_the_lowest_state_of_Te_here_eV": {"r²SCAN": 0.0, "PBEsol": 0.0, "RPBE": 0.0}}, {"defect": "Te in place of Ru, with one Ru vacancy", "searched": {"PET-MAD": {"starts": 40, "forms": 13, "paths": 34}, "r²SCAN": {"forms": 1, "paths": 2, "further_tops_looked_at": 3}}, "forms": [{"form": "A", "Te": {"neighbours_A": {"Ru": [2.64, 2.64, 2.67, 2.68, 2.77, 2.77, 2.78, 2.82, 2.82, 2.85, 2.85]}, "next_atom_beyond_those_A": 3.68, "Voronoi_volume_A3": 16.1, "from_the_nearest_Ru_site_A": 0.18, "Bader_charge_e": 0.15}, "emptiest_Ru_site_before_it_was_emptied": {"neighbours_A": {"Ru": [2.64, 2.64, 2.64, 2.64, 2.64, 2.64, 2.7, 2.7, 2.7, 2.7, 2.7, 2.7]}, "next_atom_beyond_those_A": 3.78, "Voronoi_volume_A3": 13.5}, "nearest_atom_to_that_site_now_A": 2.46, "Te_to_that_A": 2.46, "over_the_lowest_form_eV": {"r²SCAN": 0.0}}], "lowest_form_over_the_lowest_state_of_Te_here_eV": {"r²SCAN": 2.01, "PBEsol": 2.23, "RPBE": 1.89}, "main_hops": [{"hop": 1, "between_forms": ["A", "A"], "atoms_that_move_A": [["Te", 2.29]], "Te_at_the_top": {"neighbours_A": {"Ru": [2.48, 2.48, 2.48, 2.48]}, "next_atom_beyond_those_A": 3.02, "Voronoi_volume_A3": 17.9, "Bader_charge_e": 0.28}, "top_over_its_two_ends_eV": {"r²SCAN": [0.81, 0.81]}, "top_over_the_lowest_form_eV": {"r²SCAN": 0.81}}, {"hop": 2, "between_forms": ["A", "A"], "atoms_that_move_A": [["Ru", 2.79]], "Ru_at_the_top": {"neighbours_A": {"Ru": [2.39, 2.45, 2.62, 2.78, 2.78, 2.87, 2.87], "Te": [2.49]}, "next_atom_beyond_those_A": 3.47, "Voronoi_volume_A3": 17.1, "Bader_charge_e": 0.01}, "top_over_its_two_ends_eV": {"r²SCAN": [2.52, 2.52]}, "top_over_the_lowest_form_eV": {"r²SCAN": 2.52}}], "lowest_route_in_any_direction": {"hops_in_a_repeat": 5, "repeat_A": 2.7, "highest_hop": 2, "migration_barrier_eV": {"r²SCAN": 2.52, "PBEsol": 2.6, "RPBE": 2.32}}}, {"defect": "Te as an interstitial, or on a site beside an interstitial Ru atom", "not_calculated": "The learned potential put this defect's forms, and any routes that it found, over 1 eV above another's."}], "at_the_boundary": [{"defect": "Te on a site", "searched": {"PET-MAD": {"starts": 35, "forms": 19}, "r²SCAN": {"forms": 2}}, "forms": [{"form": "A", "Te": {"height_A": 0.72, "neighbours_A": {"Ru": [2.69, 2.7, 2.71, 2.82, 2.82, 2.93, 2.93, 3.01, 3.01, 3.1, 3.11, 3.24]}, "next_atom_beyond_those_A": 3.39, "Voronoi_volume_A3": 17.5, "from_the_nearest_Ru_site_A": 0.35, "Bader_charge_e": 0.14}, "over_the_lowest_form_eV": {"r²SCAN": 0.0}}], "lowest_form_over_the_lowest_state_of_Te_here_eV": {"r²SCAN": 0.0, "PBEsol": 0.0, "RPBE": 0.0}}, {"defect": "Te in place of Ru, with one Ru vacancy", "searched": {"PET-MAD": {"starts": 292, "forms": 258, "paths": 559}, "r²SCAN": {"forms": 28, "paths": 29, "further_tops_looked_at": 14}}, "forms": [{"form": "A", "Te": {"height_A": 0.64, "neighbours_A": {"Ru": [2.83, 2.83, 2.83, 2.84, 2.84, 2.9, 2.97, 2.97, 3.05, 3.11, 3.39, 3.39]}, "next_atom_beyond_those_A": 3.61, "Voronoi_volume_A3": 19.2, "from_the_nearest_Ru_site_A": 0.64, "Bader_charge_e": 0.04}, "emptiest_Ru_site_before_it_was_emptied": {"height_A": 0.61, "neighbours_A": {"Ru": [2.38, 2.41, 2.55, 2.62, 2.62, 2.65, 2.65, 2.69, 2.91, 3.07, 3.07]}, "next_atom_beyond_those_A": 3.51, "Voronoi_volume_A3": 14.0}, "nearest_atom_to_that_site_now_A": 1.87, "Te_to_that_A": 1.87, "over_the_lowest_form_eV": {"r²SCAN": 0.0}}, {"form": "B", "Te": {"height_A": 1.81, "neighbours_A": {"Ru": [2.82, 2.82, 2.83, 2.83, 2.83, 2.93, 2.98, 2.99, 2.99, 3.06]}, "next_atom_beyond_those_A": 3.43, "Voronoi_volume_A3": 19.1, "from_the_nearest_Ru_site_A": 0.82, "Bader_charge_e": 0.05}, "emptiest_Ru_site_before_it_was_emptied": {"height_A": 1.77, "neighbours_A": {"Ru": [2.38, 2.56, 2.58, 2.58, 2.59, 2.6, 2.66, 2.66, 2.75, 2.75, 2.88]}, "next_atom_beyond_those_A": 3.57, "Voronoi_volume_A3": 13.3}, "nearest_atom_to_that_site_now_A": 1.92, "Te_to_that_A": 1.92, "host_atoms_well_off_their_sites": 2, "over_the_lowest_form_eV": {"r²SCAN": 0.07}}, {"form": "C", "Te": {"height_A": 1.95, "neighbours_A": {"Ru": [2.64, 2.66, 2.66, 2.75, 2.77, 2.77, 2.83, 2.87, 2.89, 2.89, 2.91]}, "next_atom_beyond_those_A": 3.42, "Voronoi_volume_A3": 16.2, "from_the_nearest_Ru_site_A": 0.17, "Bader_charge_e": 0.11}, "emptiest_Ru_site_before_it_was_emptied": {"height_A": 0.61, "neighbours_A": {"Ru": [2.38, 2.41, 2.55, 2.62, 2.62, 2.65, 2.65, 2.69, 2.91, 3.07, 3.07]}, "next_atom_beyond_those_A": 3.51, "Voronoi_volume_A3": 14.0}, "nearest_atom_to_that_site_now_A": 2.09, "Te_to_that_A": 2.53, "over_the_lowest_form_eV": {"r²SCAN": 1.15}}, {"form": "D", "Te": {"height_A": 0.78, "neighbours_A": {"Ru": [2.58, 2.6, 2.64, 2.67, 2.75]}, "next_atom_beyond_those_A": 3.13, "Voronoi_volume_A3": 19.5, "from_the_nearest_Ru_site_A": 0.82, "Bader_charge_e": 0.1}, "emptiest_Ru_site_before_it_was_emptied": {"height_A": 0.81, "neighbours_A": {"Ru": [2.59, 2.59, 2.64, 2.64, 2.65, 2.71, 2.71, 2.72, 2.83, 2.88, 2.9, 2.91]}, "next_atom_beyond_those_A": 3.82, "Voronoi_volume_A3": 14.3}, "nearest_atom_to_that_site_now_A": 1.85, "Te_to_that_A": 1.85, "over_the_lowest_form_eV": {"r²SCAN": 1.25}}, {"form": "E", "Te": {"height_A": 0.7, "neighbours_A": {"Ru": [2.6, 2.61, 2.69, 2.71, 2.76, 2.79, 2.93, 2.98, 3.01, 3.07, 3.22]}, "next_atom_beyond_those_A": 3.38, "Voronoi_volume_A3": 16.5, "from_the_nearest_Ru_site_A": 0.54, "Bader_charge_e": 0.09}, "emptiest_Ru_site_before_it_was_emptied": {"height_A": 0.61, "neighbours_A": {"Ru": [2.38, 2.41, 2.55, 2.62, 2.62, 2.65, 2.65, 2.69, 2.91, 3.07, 3.07]}, "next_atom_beyond_those_A": 3.51, "Voronoi_volume_A3": 14.0}, "nearest_atom_to_that_site_now_A": 1.43, "Te_to_that_A": 3.85, "host_atoms_well_off_their_sites": 1, "over_the_lowest_form_eV": {"r²SCAN": 1.25}}, {"form": "F", "Te": {"height_A": 1.93, "neighbours_A": {"Ru": [2.64, 2.65, 2.68, 2.7, 2.7, 2.72, 2.73, 2.98, 2.98, 3.02, 3.18]}, "next_atom_beyond_those_A": 3.34, "Voronoi_volume_A3": 16.0, "from_the_nearest_Ru_site_A": 0.28, "Bader_charge_e": 0.16}, "emptiest_Ru_site_before_it_was_emptied": {"height_A": 0.61, "neighbours_A": {"Ru": [2.38, 2.41, 2.55, 2.62, 2.62, 2.65, 2.65, 2.69, 2.91, 3.07, 3.07]}, "next_atom_beyond_those_A": 3.51, "Voronoi_volume_A3": 14.0}, "nearest_atom_to_that_site_now_A": 1.6, "Te_to_that_A": 4.85, "host_atoms_well_off_their_sites": 1, "over_the_lowest_form_eV": {"r²SCAN": 1.51}}, {"form": "G", "Te": {"height_A": 2.05, "neighbours_A": {"Ru": [2.6, 2.63, 2.69, 2.76, 2.78, 2.8, 2.82, 2.85, 2.87, 2.89, 2.93]}, "next_atom_beyond_those_A": 3.35, "Voronoi_volume_A3": 16.4, "from_the_nearest_Ru_site_A": 0.22, "Bader_charge_e": 0.13}, "emptiest_Ru_site_before_it_was_emptied": {"height_A": 1.97, "neighbours_A": {"Ru": [2.56, 2.6, 2.62, 2.62, 2.63, 2.63, 2.63, 2.65, 2.65, 2.65, 2.9]}, "next_atom_beyond_those_A": 3.69, "Voronoi_volume_A3": 13.7}, "nearest_atom_to_that_site_now_A": 2.45, "Te_to_that_A": 2.45, "over_the_lowest_form_eV": {"r²SCAN": 2.05}}, {"form": "H", "Te": {"height_A": 0.77, "neighbours_A": {"Ru": [2.63, 2.63, 2.7, 2.7, 2.71, 2.75, 2.86, 2.87, 2.95, 2.96, 2.96, 3.1]}, "next_atom_beyond_those_A": 3.83, "Voronoi_volume_A3": 15.6, "from_the_nearest_Ru_site_A": 0.15, "Bader_charge_e": 0.14}, "emptiest_Ru_site_before_it_was_emptied": {"height_A": 1.97, "neighbours_A": {"Ru": [2.56, 2.6, 2.62, 2.62, 2.63, 2.63, 2.63, 2.65, 2.65, 2.65, 2.9]}, "next_atom_beyond_those_A": 3.69, "Voronoi_volume_A3": 13.7}, "nearest_atom_to_that_site_now_A": 2.44, "Te_to_that_A": 4.51, "over_the_lowest_form_eV": {"r²SCAN": 2.1}}, {"form": "I", "Te": {"height_A": 2.0, "neighbours_A": {"Ru": [2.54, 2.58, 2.63, 2.7, 2.72, 2.76, 2.79, 2.8, 2.85, 2.94]}, "next_atom_beyond_those_A": 3.6, "Voronoi_volume_A3": 16.5, "from_the_nearest_Ru_site_A": 0.13, "Bader_charge_e": 0.13}, "emptiest_Ru_site_before_it_was_emptied": {"height_A": 2.08, "neighbours_A": {"Ru": [2.64, 2.64, 2.65, 2.65, 2.67, 2.69, 2.71, 2.71, 2.71, 2.74, 2.77, 2.79]}, "next_atom_beyond_those_A": 3.6, "Voronoi_volume_A3": 13.9}, "nearest_atom_to_that_site_now_A": 2.52, "Te_to_that_A": 2.52, "over_the_lowest_form_eV": {"r²SCAN": 2.11}}], "lowest_form_over_the_lowest_state_of_Te_here_eV": {"r²SCAN": 0.64, "PBEsol": 0.75, "RPBE": 0.63}, "main_hops": [{"hop": 1, "between_forms": ["E", "D"], "atoms_that_move_A": [["Te", 1.34], ["Ru", 1.31]], "Te_at_the_top": {"height_A": 0.71, "neighbours_A": {"Ru": [2.54, 2.56, 2.61, 2.61, 2.7]}, "next_atom_beyond_those_A": 3.06, "Voronoi_volume_A3": 18.5, "Bader_charge_e": 0.16}, "top_over_its_two_ends_eV": {"r²SCAN": [0.18, 0.19]}, "top_over_the_lowest_form_eV": {"r²SCAN": 1.43}}, {"hop": 2, "between_forms": ["E", "H"], "atoms_that_move_A": [["Ru", 2.55], ["Ru", 0.98]], "Ru_at_the_top": {"height_A": 1.28, "neighbours_A": {"Ru": [2.36, 2.44, 2.55, 2.57, 2.58, 2.63]}, "next_atom_beyond_those_A": 2.94, "Voronoi_volume_A3": 15.8, "Bader_charge_e": 0.05}, "top_over_its_two_ends_eV": {"r²SCAN": [1.06, 0.21]}, "top_over_the_lowest_form_eV": {"r²SCAN": 2.31}}, {"hop": 3, "between_forms": ["G", "I"], "atoms_that_move_A": [["Te", 2.32]], "Te_at_the_top": {"height_A": 1.91, "neighbours_A": {"Ru": [2.47, 2.54, 2.55, 2.59, 2.6]}, "next_atom_beyond_those_A": 3.08, "Voronoi_volume_A3": 18.0, "Bader_charge_e": 0.21}, "top_over_its_two_ends_eV": {"r²SCAN": [0.54, 0.48]}, "top_over_the_lowest_form_eV": {"r²SCAN": 2.59}}, {"hop": 4, "between_forms": ["one that isn't listed", "one that isn't listed"], "atoms_that_move_A": [["Ru", 2.52]], "Ru_at_the_top": {"height_A": 0.63, "neighbours_A": {"Ru": [2.46, 2.47, 2.51, 2.53]}, "next_atom_beyond_those_A": 2.83, "Voronoi_volume_A3": 16.2, "Bader_charge_e": 0.0}, "top_over_the_lowest_form_eV": {"r²SCAN": 2.84}}, {"hop": 5, "between_forms": ["I", "one that isn't listed"], "atoms_that_move_A": [["Ru", 2.82]], "Ru_at_the_top": {"height_A": 1.04, "neighbours_A": {"Ru": [2.41, 2.45, 2.57, 2.59, 2.71, 2.75], "Te": [2.53]}, "next_atom_beyond_those_A": 3.13, "Voronoi_volume_A3": 16.6, "Bader_charge_e": -0.04}, "top_over_the_lowest_form_eV": {"r²SCAN": 2.87}}, {"hop": 6, "between_forms": ["C", "F"], "atoms_that_move_A": [["Ru", 2.81], ["Ru", 2.67], ["Ru", 2.22], ["Ru", 0.81]], "Ru_at_the_top": {"height_A": 1.4, "neighbours_A": {"Ru": [2.29, 2.38, 2.47, 2.47, 2.55, 2.57, 2.62]}, "next_atom_beyond_those_A": 3.0, "Voronoi_volume_A3": 13.6, "Bader_charge_e": 0.02, "moment_muB": 0.04}, "top_over_its_two_ends_eV": {"r²SCAN": [1.74, 1.39]}, "top_over_the_lowest_form_eV": {"r²SCAN": 2.89}}], "lowest_route_along_[0001]": {"hops_in_a_repeat": 10, "repeat_A": {"[0001]": 4.26, "[4-510]": 0.0}, "highest_hop": 2, "migration_barrier_eV": {"r²SCAN": 2.31, "PBEsol": 2.41, "RPBE": 2.19}}, "lowest_route_along_[4-510]": {"highest_hop": 6, "migration_barrier_eV": {"r²SCAN": 2.89, "PBEsol": 3.07, "RPBE": 2.73}}}, {"defect": "Te as an interstitial, or on a site beside an interstitial Ru atom", "searched": {"PET-MAD": {"starts": 207, "forms": 104, "paths": 960}, "r²SCAN": {"forms": 23, "paths": 19, "further_tops_looked_at": 48}}, "forms": [{"form": "A", "Te": {"height_A": 0.61, "neighbours_A": {"Ru": [2.72, 2.73, 2.77, 2.9, 2.92, 2.96, 2.98, 3.04, 3.08, 3.09, 3.14]}, "next_atom_beyond_those_A": 3.41, "Voronoi_volume_A3": 18.5, "from_the_nearest_Ru_site_A": 0.44, "Bader_charge_e": 0.11}, "Ru_atom_farthest_off_a_site": {"height_A": 0.49, "neighbours_A": {"Ru": [2.14, 2.48, 2.54, 2.54, 2.6, 2.6, 2.61, 2.61, 2.68]}, "next_atom_beyond_those_A": 3.46, "Voronoi_volume_A3": 13.3, "from_the_nearest_Ru_site_A": 1.49}, "Te_to_that_A": 4.38, "host_atoms_well_off_their_sites": 1, "over_the_lowest_form_eV": {"r²SCAN": 0.0}}, {"form": "B", "Te": {"height_A": 1.69, "neighbours_A": {"Ru": [2.52, 2.57, 2.62, 2.64, 2.66, 2.82, 3.07]}, "next_atom_beyond_those_A": 3.19, "Voronoi_volume_A3": 17.2, "from_the_nearest_Ru_site_A": 0.85, "Bader_charge_e": 0.15}, "Ru_atom_farthest_off_a_site": {"height_A": 0.45, "neighbours_A": {"Ru": [2.19, 2.51, 2.54, 2.59, 2.59, 2.61, 2.62, 2.68, 2.69]}, "next_atom_beyond_those_A": 3.42, "Voronoi_volume_A3": 13.8, "from_the_nearest_Ru_site_A": 1.44}, "Te_to_that_A": 3.5, "host_atoms_well_off_their_sites": 2, "over_the_lowest_form_eV": {"r²SCAN": 0.64}}, {"form": "C", "Te": {"height_A": 1.72, "neighbours_A": {"Ru": [2.34, 2.47, 2.55, 2.59, 2.62, 2.63, 2.69, 2.77, 2.9]}, "next_atom_beyond_those_A": 3.52, "Voronoi_volume_A3": 14.7, "from_the_nearest_Ru_site_A": 0.73, "Bader_charge_e": 0.28}, "Ru_atom_farthest_off_a_site": {"height_A": 0.6, "neighbours_A": {"Te": [2.34], "Ru": [2.41, 2.49, 2.5, 2.53, 2.61, 2.64, 2.65, 2.67]}, "next_atom_beyond_those_A": 3.39, "Voronoi_volume_A3": 13.3, "from_the_nearest_Ru_site_A": 1.62}, "Te_to_that_A": 2.34, "host_atoms_well_off_their_sites": 1, "over_the_lowest_form_eV": {"r²SCAN": 1.14}}, {"form": "D", "Te": {"height_A": 0.87, "neighbours_A": {"Ru": [2.61, 2.64, 2.7, 2.71, 2.74, 2.74, 2.81, 2.81, 2.85, 2.88, 2.92, 3.13]}, "next_atom_beyond_those_A": 3.51, "Voronoi_volume_A3": 15.4, "from_the_nearest_Ru_site_A": 0.1, "Bader_charge_e": 0.16}, "Ru_atom_farthest_off_a_site": {"height_A": 0.48, "neighbours_A": {"Ru": [2.15, 2.51, 2.55, 2.6, 2.6, 2.63, 2.63, 2.64], "Te": [2.61]}, "next_atom_beyond_those_A": 3.43, "Voronoi_volume_A3": 13.4, "from_the_nearest_Ru_site_A": 1.49}, "Te_to_that_A": 2.61, "host_atoms_well_off_their_sites": 1, "over_the_lowest_form_eV": {"r²SCAN": 1.34}}, {"form": "E", "Te": {"height_A": 2.04, "neighbours_A": {"Ru": [2.6, 2.61, 2.61, 2.62, 2.64, 2.7, 2.73, 2.73, 2.8, 2.8, 2.9, 3.01]}, "next_atom_beyond_those_A": 3.65, "Voronoi_volume_A3": 14.2, "from_the_nearest_Ru_site_A": 0.11, "Bader_charge_e": 0.22}, "Ru_atom_farthest_off_a_site": {"height_A": 0.5, "neighbours_A": {"Ru": [2.14, 2.49, 2.53, 2.54, 2.57, 2.67, 2.67, 2.71], "Te": [2.62]}, "next_atom_beyond_those_A": 3.49, "Voronoi_volume_A3": 13.4, "from_the_nearest_Ru_site_A": 1.5}, "Te_to_that_A": 2.62, "host_atoms_well_off_their_sites": 1, "over_the_lowest_form_eV": {"r²SCAN": 1.94}}], "lowest_form_over_the_lowest_state_of_Te_here_eV": {"r²SCAN": 1.06, "PBEsol": 1.13, "RPBE": 1.0}, "main_hops": [{"hop": 1, "between_forms": ["B", "C"], "atoms_that_move_A": [["Ru", 2.33], ["Te", 1.87], ["Ru", 1.52]], "Te_at_the_top": {"height_A": 1.78, "neighbours_A": {"Ru": [2.38, 2.46, 2.48, 2.54, 2.56, 2.7, 2.87, 3.01]}, "next_atom_beyond_those_A": 3.09, "Voronoi_volume_A3": 14.9, "Bader_charge_e": 0.3}, "top_over_its_two_ends_eV": {"r²SCAN": [1.14, 0.64]}, "top_over_the_lowest_form_eV": {"r²SCAN": 1.78}}, {"hop": 2, "between_forms": ["B", "B"], "atoms_that_move_A": [["Ru", 2.5], ["Ru", 2.5], ["Ru", 1.86], ["Ru", 1.86], ["Te", 0.98]], "Te_at_the_top": {"height_A": 2.38, "neighbours_A": {"Ru": [2.64, 2.66, 2.67, 2.73, 2.73, 2.76, 2.77, 2.81, 2.82, 2.83, 2.92, 3.23, 3.33]}, "next_atom_beyond_those_A": 3.81, "Voronoi_volume_A3": 15.2, "Bader_charge_e": 0.15}, "top_over_its_two_ends_eV": {"r²SCAN": [1.51, 1.51]}, "top_over_the_lowest_form_eV": {"r²SCAN": 2.15}}, {"hop": 3, "between_forms": ["D", "E"], "atoms_that_move_A": [["Te", 2.75], ["Ru", 2.54], ["Ru", 2.39]], "Te_at_the_top": {"height_A": 1.46, "neighbours_A": {"Ru": [2.4, 2.46, 2.46, 2.5, 2.6, 2.72]}, "next_atom_beyond_those_A": 3.1, "Voronoi_volume_A3": 15.4, "Bader_charge_e": 0.3}, "top_over_its_two_ends_eV": {"r²SCAN": [2.62, 2.03]}, "top_over_the_lowest_form_eV": {"r²SCAN": 3.96}}], "lowest_route_along_[0001]": {"hops_in_a_repeat": 3, "repeat_A": {"[0001]": 4.26, "[4-510]": 0.0}, "highest_hop": 2, "migration_barrier_eV": {"r²SCAN": 2.15, "PBEsol": 2.37, "RPBE": 2.09}}, "lowest_route_along_[4-510]": {"highest_hop": 3, "migration_barrier_eV": {"r²SCAN": 3.96, "PBEsol": 4.19, "RPBE": 3.71}}}], "result": {"in the perfect crystal": {"carried_in_r²SCAN_by": "Te in place of Ru, with one Ru vacancy", "activation_energy_eV": {"r²SCAN": 4.53, "PBEsol": 4.83, "RPBE": 4.21}}, "along [0001]": {"carried_in_r²SCAN_by": "Te in place of Ru, with one Ru vacancy", "activation_energy_eV": {"r²SCAN": 2.95, "PBEsol": 3.17, "RPBE": 2.82}}, "along [4-510]": {"carried_in_r²SCAN_by": "Te in place of Ru, with one Ru vacancy", "activation_energy_eV": {"r²SCAN": 3.54, "PBEsol": 3.82, "RPBE": 3.36}}, "segregation_energy_eV_negative_if_bound": {"r²SCAN": -1.51, "PBEsol": -1.58, "RPBE": -1.46}, "easiest_top_over_the_lowest_state_in_the_perfect_crystal_eV": {"r²SCAN": 1.45, "PBEsol": 1.59, "RPBE": 1.36}, "easiest_direction_less_the_perfect_crystal_eV": {"r²SCAN": -1.57, "PBEsol": -1.66, "RPBE": -1.4}, "agreement": "The methods agree on the sign. In r²SCAN, PBEsol and RPBE the activation energy is lower along the boundary. They span 0.26 eV, or 16% of the largest.", "with_the_segregation_energy_counted": {"about": "That difference plus the segregation energy is the change in the activation energy of the flux of Te, while it's dilute and in equilibrium with the perfect crystal. A strongly bound one soon fills its sites, and then gains less.", "easiest_direction_less_the_perfect_crystal_eV": {"r²SCAN": -3.08, "PBEsol": -3.24, "RPBE": -2.86}, "agreement": "The methods agree on the sign. In r²SCAN, PBEsol and RPBE that flux has a lower activation energy along the boundary. They span 0.38 eV, or 12% of the largest."}, "log10_rates": {"about": "The common logarithm of (kT/h) exp(−E/kT), per second, with that activation energy as E. The prefactor is assumed, and entropies and correlation are left out, so it may be off by a few powers of ten.", "at_100_C": {"easiest direction": {"r²SCAN": -27.0, "PBEsol": -29.9, "RPBE": -25.2, "spread": 4.7}, "perfect crystal": {"r²SCAN": -48.3, "PBEsol": -52.3, "RPBE": -44.0, "spread": 8.3}}, "at_400_C": {"easiest direction": {"r²SCAN": -8.9, "PBEsol": -10.6, "RPBE": -8.0, "spread": 2.6}, "perfect crystal": {"r²SCAN": -20.8, "PBEsol": -23.0, "RPBE": -18.4, "spread": 4.6}}}}, "structures": {"of": "Te in place of Ru, with one Ru vacancy, at the boundary, relaxed in r²SCAN", "cell_A": [[4.2623, 7.1544, 0.0], [-4.2623, 7.1544, 0.0], [0.0, 0.0, 24.4834]], "boundary_at_z_A": 12.24, "symbols": "Ru Ru Ru Ru Ru Ru Ru Ru Ru Ru Ru Ru Ru Ru Ru Ru Ru Ru Ru Ru Ru Ru Ru Ru Ru Ru Ru Ru Ru Ru Ru Ru Ru Ru Ru Ru Ru Ru Ru Ru Ru Ru Ru Ru Ru Ru Ru Ru Ru Ru Ru Ru Ru Ru Ru Ru Ru Ru Ru Ru Ru Ru Ru Ru Ru Ru Ru Ru Ru Ru Ru Ru Ru Ru Ru Ru Ru Ru Ru Ru Ru Ru Ru Ru Ru Ru Ru Ru Ru Ru Ru Ru Ru Ru Ru Ru Ru Ru Ru Ru Ru Ru Ru Ru Ru Ru Te", "lowest_form_A": [[1.07, 2.71, 0.56], [3.2, 4.31, 0.59], [1.07, 0.13, 0.99], [3.2, 1.68, 1.77], [1.07, 2.33, 22.51], [3.2, 6.45, 23.43], [1.07, 4.99, 23.68], [3.2, 1.66, 23.88], [1.07, 9.87, 0.56], [3.2, 11.46, 0.59], [1.07, 7.28, 0.99], [3.2, 8.84, 1.77], [1.07, 9.48, 22.51], [3.2, 13.6, 23.43], [1.07, 12.14, 23.68], [3.2, 8.81, 23.88], [1.07, 4.81, 2.08], [3.2, 6.3, 2.35], [1.07, 2.22, 3.14], [3.2, 3.77, 3.31], [1.07, 6.83, 3.85], [3.2, 1.19, 4.3], [1.07, 4.27, 4.79], [3.19, 5.81, 5.06], [1.07, 1.7, 5.75], [3.19, 3.24, 6.0], [1.07, 6.32, 6.57], [3.19, 0.68, 6.93], [1.07, 3.77, 7.49], [3.19, 5.29, 7.69], [1.07, 1.23, 8.43], [3.19, 2.73, 8.68], [1.07, 5.8, 9.23], [3.16, 0.16, 9.57], [1.07, 3.19, 10.19], [3.21, 4.76, 10.31], [1.07, 0.73, 11.26], [3.24, 2.12, 11.44], [3.2, 4.47, 12.73], [1.07, 2.87, 12.82], [3.29, 7.03, 13.32], [1.07, 5.5, 13.81], [3.2, 2.39, 14.31], [1.07, 0.91, 14.61], [3.19, 4.96, 15.32], [1.07, 3.43, 15.51], [3.19, 0.34, 16.07], [1.07, 5.97, 16.42], [3.19, 2.89, 17.01], [1.07, 1.35, 17.27], [3.19, 5.46, 17.95], [1.07, 3.92, 18.21], [3.2, 0.84, 18.75], [1.07, 6.46, 19.14], [3.2, 3.39, 19.68], [1.07, 1.86, 19.9], [3.2, 5.93, 20.63], [1.07, 4.4, 20.91], [3.2, 1.33, 21.34], [1.07, 6.96, 21.78], [3.2, 3.91, 22.4], [1.07, 11.96, 2.08], [3.2, 13.45, 2.35], [1.07, 9.38, 3.14], [3.2, 10.92, 3.31], [1.07, 13.98, 3.85], [3.2, 8.35, 4.3], [1.07, 11.43, 4.78], [3.2, 12.97, 5.06], [1.07, 8.85, 5.76], [3.2, 10.39, 6.0], [1.07, 13.47, 6.53], [3.21, 7.83, 6.93], [1.07, 10.91, 7.45], [3.21, 12.44, 7.69], [1.07, 8.37, 8.36], [3.2, 9.89, 8.68], [1.07, 12.92, 9.1], [3.23, 7.31, 9.57], [1.07, 10.42, 10.12], [3.18, 11.91, 10.31], [3.15, 9.28, 11.45], [1.06, 12.68, 11.61], [3.2, 11.63, 12.73], [1.07, 10.13, 12.88], [3.1, 14.19, 13.32], [1.07, 12.59, 14.01], [3.2, 9.55, 14.31], [1.07, 8.04, 14.63], [3.21, 12.11, 15.32], [1.06, 10.56, 15.56], [3.2, 7.5, 16.07], [1.07, 13.13, 16.5], [3.2, 10.04, 17.01], [1.07, 8.49, 17.27], [3.21, 12.61, 17.95], [1.07, 11.08, 18.22], [3.2, 7.99, 18.75], [1.07, 13.62, 19.15], [3.2, 10.54, 19.68], [1.07, 9.01, 19.9], [3.2, 13.08, 20.63], [1.07, 11.55, 20.91], [3.2, 8.49, 21.34], [1.06, 14.12, 21.78], [3.2, 11.06, 22.4], [1.06, 7.37, 11.6]], "top_of_the_easiest_route_A": [[1.07, 2.71, 0.56], [3.2, 4.31, 0.59], [1.07, 0.13, 0.99], [3.2, 1.68, 1.77], [1.07, 2.33, 22.51], [3.2, 6.45, 23.43], [1.07, 4.99, 23.68], [3.2, 1.66, 23.88], [1.07, 9.87, 0.56], [3.2, 11.46, 0.59], [1.07, 7.28, 0.99], [3.2, 8.84, 1.77], [1.07, 9.48, 22.51], [3.2, 13.6, 23.43], [1.07, 12.14, 23.68], [3.2, 8.81, 23.88], [1.06, 4.81, 2.08], [3.19, 6.3, 2.36], [1.06, 2.24, 3.14], [3.18, 3.78, 3.32], [1.05, 6.85, 3.86], [3.18, 1.21, 4.3], [1.05, 4.3, 4.79], [3.18, 5.84, 5.05], [1.04, 1.74, 5.76], [3.18, 3.26, 6.03], [1.04, 6.36, 6.53], [3.18, 0.73, 6.94], [1.02, 3.8, 7.46], [3.15, 5.32, 7.67], [1.02, 1.25, 8.39], [3.16, 2.79, 8.7], [1.09, 5.85, 9.12], [3.15, 0.16, 9.5], [1.0, 3.25, 10.16], [3.14, 4.91, 10.35], [-1.04, 2.09, 11.51], [0.7, 5.38, 11.52], [3.25, 4.45, 12.62], [1.09, 2.84, 12.87], [3.23, 7.01, 13.25], [1.2, 5.44, 13.92], [3.24, 2.32, 14.4], [1.1, 0.8, 14.58], [3.26, 4.9, 15.29], [1.11, 3.38, 15.54], [3.23, 0.28, 16.07], [1.1, 5.92, 16.48], [3.23, 2.86, 16.99], [1.1, 1.3, 17.25], [3.23, 5.42, 17.93], [1.09, 3.89, 18.21], [3.22, 0.8, 18.74], [1.09, 6.44, 19.14], [3.22, 3.36, 19.67], [1.08, 1.83, 19.9], [3.22, 5.91, 20.61], [1.08, 4.38, 20.9], [3.21, 1.32, 21.34], [1.08, 6.95, 21.78], [3.21, 3.9, 22.4], [1.06, 11.97, 2.08], [3.19, 13.46, 2.36], [1.06, 9.39, 3.14], [3.18, 10.94, 3.32], [1.05, 14.0, 3.85], [3.18, 8.36, 4.3], [1.05, 11.45, 4.8], [3.17, 12.98, 5.08], [1.04, 8.9, 5.76], [3.17, 10.42, 6.01], [1.04, 13.51, 6.55], [3.16, 7.9, 6.96], [1.05, 10.95, 7.49], [3.16, 12.48, 7.76], [1.03, 8.43, 8.44], [3.18, 9.94, 8.7], [0.94, 13.04, 9.13], [3.16, 7.36, 9.6], [1.12, 10.43, 10.19], [2.45, 12.47, 10.96], [1.13, 7.79, 11.22], [1.03, 14.65, 11.32], [3.28, 11.45, 12.92], [1.14, 9.98, 12.88], [3.28, 14.09, 13.26], [1.08, 12.63, 13.7], [3.23, 9.41, 14.37], [1.1, 7.97, 14.59], [3.22, 12.09, 15.32], [1.1, 10.54, 15.51], [3.24, 7.44, 16.07], [1.1, 13.08, 16.42], [3.23, 10.01, 17.0], [1.1, 8.47, 17.25], [3.22, 12.57, 17.96], [1.09, 11.04, 18.21], [3.22, 7.96, 18.74], [1.09, 13.59, 19.12], [3.22, 10.52, 19.68], [1.09, 8.99, 19.9], [3.21, 13.06, 20.61], [1.08, 11.53, 20.9], [3.21, 8.47, 21.34], [1.08, 14.11, 21.78], [3.21, 11.06, 22.4], [3.15, 1.94, 11.48]]}, "notes_on_the_results": {"doubts": ["For Te in place of Ru, with one Ru vacancy, at the boundary: its highest hop along [4-510] moves 4 atoms at once, by 8.5 Å in all, in a cell only 8.3 Å wide, so its barrier may depend on that width.", "For Te as an interstitial, or on a site beside an interstitial Ru atom, at the boundary: its highest hop along [0001] moves 5 atoms at once, by 9.7 Å in all, in a cell only 8.3 Å wide, so its barrier may depend on that width.", "For Te as an interstitial, or on a site beside an interstitial Ru atom, at the boundary: its highest hop along [4-510] moves 3 atoms at once, by 7.7 Å in all, in a cell only 8.3 Å wide, so its barrier may depend on that width."]}, "run_times": ["search for forms and paths on the learned potential PET-MAD, 33 runs (95 to 109 atoms): 2 to 3,643 s each on 8 vCPUs (AMD EPYC, AMD EPYC 9755, Intel Xeon).", "search for forms and paths on the learned potential PET-MAD, 3 runs (107 to 109 atoms): 42 to 2,903 s each on 16 vCPUs (AMD EPYC 9755, Intel Xeon).", "force constants on the learned potential PET-MAD, from which DFT's optimiser starts, 25 runs (107 to 109 atoms): 36 to 213 s each on 8 vCPUs (AMD EPYC, AMD EPYC 9755, Intel Xeon).", "r²SCAN relaxations of forms, paths and saddles in the DFT code, 34 runs (107 to 109 atoms): 13 to 225 s each on one H100.", "r²SCAN single point, with a search for lower electronic states, in the DFT code, 24 runs (107 to 109 atoms): 37 to 66 s each on one H100.", "PBEsol stresses of the perfect crystal, for its lattice, in the DFT code (2 atoms): 13 s on 16 vCPUs (AMD EPYC).", "PBEsol single point, with a search for lower electronic states, in the DFT code, 13 runs (95 to 109 atoms): 238 to 1,100 s each on 8 vCPUs (AMD EPYC, AMD EPYC 9755, Intel Xeon).", "RPBE stresses of the perfect crystal, for its lattice, in the DFT code (2 atoms): 13 s on 16 vCPUs (AMD EPYC).", "RPBE single point, with a search for lower electronic states, in the DFT code, 13 runs (95 to 109 atoms): 251 to 914 s each on 8 vCPUs (AMD EPYC, AMD EPYC 9755, Intel Xeon).", "r²SCAN single point, with a search for lower electronic states, in the DFT code (108 atoms): 37 s on one H200.", "r²SCAN relaxations of forms, paths and saddles in the DFT code, 5 runs (95 to 96 atoms): 230 to 765 s each on 8 vCPUs (AMD EPYC 9755).", "r²SCAN single point, with a search for lower electronic states, in the DFT code, 5 runs (95 to 96 atoms): 676 to 1,327 s each on 8 vCPUs (AMD EPYC, AMD EPYC 9755)."]}